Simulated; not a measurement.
{"formula": "Ta2Mn3Ir", "space_group": "R-3m", "property": "Mössbauer parameters", "of": {"nucleus": "193Ir"}, "method": {"name": "r²SCAN", "program": "dft", "known_error": "These runs use the DFT code's usual PAW data, as the ground state did."}, "notes": ["The hyperfine field rests on the calculated magnetic order, leaves out its orbital and dipolar parts, which can be as large, and isn't given as a value. It has hardly been tested at this nucleus, and may be several times off.", "Spin–orbit coupling is left out, which can move the gradients at and beside Ta and Ir. In our tests it moved some heavy elements' by next to nothing, and Bi's in Bi₂Se₃ by over half.", "The gradients are those of the magnetic state, whose order, uneven filling of the orbitals or slight distortion can give a site a gradient or an asymmetry that the structure's symmetry forbids.", "The remaining notes are on the crystal's structure and ground state.", "A non-collinear magnetic order, of which none was calculated, may be lower.", "r²SCAN can give a metal moments that are too large, or that the real one lacks, and can choose the wrong order."], "caution": "The crystal's structure or ground state is in some doubt; see the notes after the results.", "values": {"sites": {"Ir": {"isomer_shift_mm_per_s": 1.75, "quadrupole_splitting_mm_per_s": -1.08, "Vzz_1e21_V_per_m2": -7.01, "asymmetry": 0.11, "Vzz_axis": "at 27° to its shortest bond (to Mn)", "contact_hyperfine_field_T": null}}}, "structure": {"cell": {"a": 4.953, "c": 12.506}, "sites": [["Ta", "6c", 0, 0, 0.3764], ["Mn", "9d", 0.5, 0, 0.5], ["Ir", "3a", 0, 0, 0]], "relaxed_in": "r²SCAN", "starting_structure": "a calculated one, made by putting other elements into a structure from the Materials Project or the Crystallography Open Database and relaxing it with the learned potential PET-OMat"}, "ground_state": {"method": "r²SCAN", "program": "dft", "energy_above_hull_meV_per_atom": 28, "magnetic_order": "antiferromagnetic"}, "notes_on_the_results": {"notes": ["The parameters are for atoms at rest. Velocities are for the γ ray of 73 keV. The splitting has the sign of eQVzz, for the ground level's tabulated quadrupole moment Q of +751 mb (Stone, IAEA, INDC(NDS)-0833, 2021).", "At Ir the calculation gives a contact hyperfine field of zero.", "By Löwdin's projections in the DFT code, Ir's d orbitals hold 7.92 electrons, and dxy + dx²−y² − (dxz + dyz)/2 − dz² is −0.03, with z along the axis of Vzz. These counts move charge from anions to cations, so they compare only between sites with like neighbours, and to about 0.03 electron. A positive imbalance makes Vzz more positive, but uneven p orbitals, which aren't counted, often outweigh it.", "The isomer shift is against Ir metal, from the density at the nucleus by a straight line that is fitted to the measured shifts of 7 sites. So few sites make the known error itself unsure, and five of them are complex ions, which we calculated in salts of our own choice.", "The remaining notes are on the crystal's structure and ground state.", "In its magnetic order, a distortion strains the crystal by up to 0.6% and shifts atoms by up to 0.07 Å, which is averaged out in the structure that is given."]}, "run_times": {"this_property": ["r²SCAN single point with electric field gradients (12 atoms, 1,176 k-points, spin-polarised): 5.8 min on 16 vCPUs (Intel Xeon).", "r²SCAN single point with electric field gradients on a coarser k-mesh as a check (12 atoms, 500 k-points, spin-polarised): 2.4 min on 16 vCPUs (Intel Xeon).", "r²SCAN single point (12 atoms, 500 k-points, spin-polarised): 66 s on 16 vCPUs (AMD EPYC).", "Together these used 2.5 vCPU-hours."]}}